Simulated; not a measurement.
{"series": "Ag on C's site in different crystals, at a charge of +3, as a scatterer of heat", "what_changes": "the host, in order of its own conductivity", "about": "These values are gathered from the members' own records, and the series may have further members that aren't given here. A pair of members is compared in the methods that have both. The methods disagree on it if two put it in opposite orders, each by more than any stated margin, and it's otherwise too close to tell if one is within that margin. Signs are counted likewise. A percentage is null where the mean size is within the margin. Agreement between methods doesn't show that they're right.", "quantities": [{"quantity": "the thermal resistivity that 1e20 defects per cm³ add at 300 K, in m K/kW", "methods_and_checks": ["Each value is from VASP's force constants in that method, our T-matrix for one defect, and phono3py's Boltzmann equation, with our own sum over the three lowest branches. HSE06 and PBEsol take part of their force constants from r²SCAN, so the three aren't independent. Scattering by free carriers is left out, and for dopants that give them the measured added resistivity is typically four times r²SCAN's. For other impurities r²SCAN's is typically off by a factor of 1.6, either way. Both missed our pass mark of 1.5. Defects nearly always lower the conductivity, so the tally of signs says little here."], "members": [{"member": "4H-SiC", "note": "It's at 2b (0.3333, 0.6667, 0.4381).", "r²SCAN": 4.51, "HSE06": 4.67, "PBEsol": 4.69}, {"member": "3C-SiC", "r²SCAN": 3.74, "HSE06": 3.73, "PBEsol": 3.93}], "agreement": {"all methods": {"on_each_member's_sign": {"agree": 2, "disagree": 0}, "on_each_pair's_order": {"agree": 1, "disagree": 0}}, "HSE06 against r²SCAN": {"on_each_member's_sign": {"agree": 2, "disagree": 0}, "on_each_pair's_order": {"agree": 1, "disagree": 0}, "mean_difference": 0.075, "mean_absolute_difference_as_percent_of_the_mean_size": 2.1, "mean_absolute_difference_in_changes_between_members_as_percent_of_their_mean_size": 22.1}, "PBEsol against r²SCAN": {"on_each_member's_sign": {"agree": 2, "disagree": 0}, "on_each_pair's_order": {"agree": 1, "disagree": 0}, "mean_difference": 0.185, "mean_absolute_difference_as_percent_of_the_mean_size": 4.5, "mean_absolute_difference_in_changes_between_members_as_percent_of_their_mean_size": 1.3}}}, {"quantity": "the fall in the conductivity, as a mean over directions, at 300 K with 1e20 defects per cm³, in per cent", "methods_and_checks": ["Each value is from VASP's force constants in that method, our T-matrix for one defect, and phono3py's Boltzmann equation, with our own sum over the three lowest branches. HSE06 and PBEsol take part of their force constants from r²SCAN, so the three aren't independent. Scattering by free carriers is left out, and for dopants that give them the measured added resistivity is typically four times r²SCAN's. For other impurities r²SCAN's is typically off by a factor of 1.6, either way. Both missed our pass mark of 1.5. Defects nearly always lower the conductivity, so the tally of signs says little here."], "members": [{"member": "4H-SiC", "note": "It's at 2b (0.3333, 0.6667, 0.4381).", "r²SCAN": 65.0, "HSE06": 67.9, "PBEsol": 66.1}, {"member": "3C-SiC", "r²SCAN": 64.1, "HSE06": 65.9, "PBEsol": 64.5}], "agreement": {"margin": 1.0, "all methods": {"on_each_member's_sign": {"agree": 2, "disagree": 0}, "on_each_pair's_order": {"agree": 0, "disagree": 0, "too_close_to_tell": 1}}, "HSE06 against r²SCAN": {"on_each_member's_sign": {"agree": 2, "disagree": 0}, "on_each_pair's_order": {"agree": 0, "disagree": 0, "too_close_to_tell": 1}, "mean_difference": 2.35, "mean_absolute_difference_as_percent_of_the_mean_size": 3.6, "mean_absolute_difference_in_changes_between_members_as_percent_of_their_mean_size": null}, "PBEsol against r²SCAN": {"on_each_member's_sign": {"agree": 2, "disagree": 0}, "on_each_pair's_order": {"agree": 0, "disagree": 0, "too_close_to_tell": 1}, "mean_difference": 0.75, "mean_absolute_difference_as_percent_of_the_mean_size": 1.2, "mean_absolute_difference_in_changes_between_members_as_percent_of_their_mean_size": null}}}, {"quantity": "the guest's mean stiffness against being moved alone, as a change in per cent from that of the atom that it replaces", "methods_and_checks": ["Each value is from VASP's force constants in that method, our T-matrix for one defect, and phono3py's Boltzmann equation, with our own sum over the three lowest branches. HSE06 and PBEsol take part of their force constants from r²SCAN, so the three aren't independent. Scattering by free carriers is left out, and for dopants that give them the measured added resistivity is typically four times r²SCAN's. For other impurities r²SCAN's is typically off by a factor of 1.6, either way. Both missed our pass mark of 1.5."], "members": [{"member": "4H-SiC", "note": "It's at 2b (0.3333, 0.6667, 0.4381).", "r²SCAN": -49.0, "HSE06": -54.0, "PBEsol": -50.0}, {"member": "3C-SiC", "r²SCAN": -48.0, "HSE06": -53.0, "PBEsol": -49.0}], "agreement": {"margin": 2.0, "all methods": {"on_each_member's_sign": {"agree": 2, "disagree": 0}, "on_each_pair's_order": {"agree": 0, "disagree": 0, "too_close_to_tell": 1}}, "HSE06 against r²SCAN": {"on_each_member's_sign": {"agree": 2, "disagree": 0}, "on_each_pair's_order": {"agree": 0, "disagree": 0, "too_close_to_tell": 1}, "mean_difference": -5.0, "mean_absolute_difference_as_percent_of_the_mean_size": 10.3, "mean_absolute_difference_in_changes_between_members_as_percent_of_their_mean_size": null}, "PBEsol against r²SCAN": {"on_each_member's_sign": {"agree": 2, "disagree": 0}, "on_each_pair's_order": {"agree": 0, "disagree": 0, "too_close_to_tell": 1}, "mean_difference": -1.0, "mean_absolute_difference_as_percent_of_the_mean_size": 2.1, "mean_absolute_difference_in_changes_between_members_as_percent_of_their_mean_size": null}}}]}